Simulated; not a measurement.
{"material": "CuZn(110) on Ta-ended Ta₂N(10−11) (ε-Fe₂N structure)", "family": "metal films on conducting carbides and nitrides", "design": {"metal": "CuZn(110)", "substrate": "Ta2N(10-11):Ta"}, "interface": "CuZn(110) on Ta-ended Ta₂N(10−11) (ε-Fe₂N structure)", "metal_structure": "caesium chloride", "model": "A clean film on a clean face, at 0 K. It is strained to a common cell with at least six of its atoms to a layer, and never to a smaller one or a multiple of that, even where the two lattices match, so it usually meets the face at many different sites. The work of adhesion is the work to part them, or twice the metal's surface energy if that is less. The contact angle follows from it by the Young–Dupré equation.", "method": "r²SCAN+rVV10 with PAW at 450 eV, in the DFT code. The learned potential PET-MAD searched for the face's reconstruction and the film's placing, and DFT relaxed the lowest that it found, with the ceramic's lower half held and the film's outer layers rigid. There is no dipole correction. Each material's crystal and surface energy, and an insulator's band edges, were calculated once beforehand, and aren't among this design's timed runs.", "check_against_measurements": {"summary": "The work of adhesion was compared with published wetting, mostly read at second hand (Samsonov 1980, Xiao 1996, Nicholas 1998, Frage 2002, and others). Nearly all is of liquid drops, whose works were divided by 0.78, the median ratio of the liquids' measured tensions to the calculated surface energies. Only six pairs on these crystals were scored, too few for a verdict. Changes between Ag, Cu, Co and Ni on TiN were 0.89 J/m² off, against 1.68 for predicting none. The one change of substrate was 2.7 J/m² off, against a single doubtful angle for Co on ZrN, so the least change is supported only for a change of metal. On TiN and TiC, Ag, Cu, Co and Sn came out 0.5 to 1.2 J/m² too high. Pairs that reacted in the laboratory or were disputed were left out, though some are allowed here, such as Co on TiC. The angle was not scored, and the height is unchecked. Those six are all on the rock salt structure. Two that were found later, Cu on Mo₂C and Ag on Ti₂SnC, were missed by 0.1 and 0.2 J/m². The second was calculated to wet fully, so its value is just twice silver's surface energy. The other structures are unchecked, as are films of Sb, Bi and compounds.", "properties": {"work of adhesion": {"bar": "missed, with an error in a change of 1.30 J/m² where at most 0.45 was allowed, on 4 independent changes where 8 were needed", "least_change_taken_as_resolved": "1.5 J/m²"}}}, "warnings": ["This face's ending names its highest atoms, or an ionic crystal's highest cation, which needn't make up its whole outer plane.", "The film is perfectly ordered, and none of its elements is let gather at a face. Its contact angle is only formal."], "caution": "Some of these results are doubtful; see the notes after them.", "work_of_adhesion_J_per_m2": 3.23, "work_to_part_J_per_m2": 3.8, "work_to_part_before_sides_relax_J_per_m2": 4.54, "work_to_part_by_PET_MAD_J_per_m2": 3.25, "given_back_as_sides_relax_J_per_m2": {"film": 0.48, "ceramic": 0.26}, "contact_angle_degrees": 0, "metal_surface_energy_J_per_m2": 1.61, "ceramic_surface_energy_mean_of_both_faces_J_per_m2": 3.28, "first_layer_above_highest_ceramic_atom_angstrom": 1.69, "first_layer_to_nearest_ceramic_atom": {"Cu–Ta": {"least_angstrom": 2.55, "mean_angstrom": 2.61, "film_atoms": 6, "film_atoms_near_the_least": 6, "near_means_within_angstrom": 0.35}, "Cu–N": {"least_angstrom": 2.58, "mean_angstrom": 3.61, "film_atoms": 6, "film_atoms_near_the_least": 1, "near_means_within_angstrom": 0.35}, "Zn–Ta": {"least_angstrom": 2.6, "mean_angstrom": 2.71, "film_atoms": 6, "film_atoms_near_the_least": 6, "near_means_within_angstrom": 0.35}, "Zn–N": {"least_angstrom": 2.77, "mean_angstrom": 3.52, "film_atoms": 6, "film_atoms_near_the_least": 1, "near_means_within_angstrom": 0.35}}, "in_the_top_angstrom_of_a_cell_of_the_bare_face": "3 Ta", "area_angstrom2": 70.9, "film_principal_strains": [0.0487, -0.0565], "angle_as_laid_between_film_shortest_in_plane_bond_and_face_shortest_repeat_degrees": 0.0, "k_mesh": [5, 2, 1], "crystals": ["Ta₂N is indexed in P-31m, with a = 5.279 Å, c = 4.921 Å, as DFT relaxed it. It started from the Materials Project's entry mp-1079438, which PET-MAD relaxed first.", "CuZn is indexed in Pm-3m, with a = 2.906 Å, as DFT relaxed it. It started from the Crystallography Open Database's entry 9008814, which PET-MAD relaxed first."], "structure_relaxed_by_PET_MAD": {"cell_angstrom": [[1.931, -4.913, 0.0], [12.503, 4.913, 0.0], [0.0, 0.0, 28.186]], "elements": ["Ta", "Ta", "Ta", "Ta", "Ta", "Ta", "N", "N", "Ta", "Ta", "N", "N", "Ta", "Ta", "N", "N", "Ta", "Ta", "Ta", "Ta", "Ta", "Ta", "Ta", "Ta", "N", "N", "Ta", "Ta", "N", "N", "Ta", "Ta", "N", "N", "Ta", "Ta", "Ta", "Ta", "Ta", "Ta", "Ta", "Ta", "N", "N", "Ta", "Ta", "N", "N", "Ta", "Ta", "N", "N", "Ta", "Ta", "Zn", "Zn", "Zn", "Zn", "Zn", "Zn", "Cu", "Cu", "Cu", "Cu", "Cu", "Cu", "Zn", "Zn", "Zn", "Zn", "Zn", "Zn", "Cu", "Cu", "Cu", "Cu", "Cu", "Cu", "Zn", "Zn", "Zn", "Zn", "Zn", "Zn", "Cu", "Cu", "Cu", "Cu", "Cu", "Cu", "Zn", "Zn", "Zn", "Zn", "Zn", "Zn", "Cu", "Cu", "Cu", "Cu", "Cu", "Cu"], "positions_angstrom": [[12.258, 3.283, 14.52], [6.967, -1.598, 14.541], [9.619, 2.771, 14.115], [4.306, -2.162, 14.108], [7.371, 1.11, 13.936], [2.065, -3.843, 13.935], [9.416, 0.883, 13.317], [2.194, 0.868, 13.292], [11.537, 0.72, 13.148], [4.332, 0.704, 13.206], [13.03, 2.222, 12.869], [5.805, 2.233, 12.904], [9.117, -1.028, 12.582], [1.912, -1.051, 12.596], [11.27, -1.209, 12.236], [4.053, -1.209, 12.224], [11.511, 3.516, 11.899], [6.218, -1.407, 11.914], [9.149, 1.754, 11.363], [3.862, -3.172, 11.363], [13.506, 1.497, 10.93], [6.284, 1.495, 10.95], [11.115, -0.342, 10.271], [3.899, -0.343, 10.273], [11.331, 4.453, 9.996], [6.046, -0.46, 9.996], [8.183, -0.565, 9.728], [0.966, -0.565, 9.728], [9.654, 0.958, 9.438], [2.437, 0.958, 9.438], [11.115, 2.492, 9.107], [5.829, -2.422, 9.107], [13.24, 2.412, 8.883], [7.955, -2.501, 8.883], [8.162, 2.275, 8.646], [2.876, -2.638, 8.646], [13.099, 0.456, 8.083], [5.882, 0.456, 8.083], [9.98, 0.173, 7.452], [2.764, 0.173, 7.452], [13.033, 3.26, 6.89], [7.748, -1.654, 6.89], [9.882, -1.759, 6.614], [2.665, -1.759, 6.614], [10.087, 3.144, 6.505], [4.801, -1.769, 6.505], [13.572, -0.297, 6.042], [6.356, -0.297, 6.042], [7.845, 1.229, 5.957], [2.559, -3.684, 5.957], [9.898, 1.328, 5.5], [4.612, -3.585, 5.5], [11.942, 1.009, 5.64], [4.726, 1.009, 5.64], [7.313, -0.05, 16.64], [5.82, -3.483, 16.132], [10.544, -2.806, 16.5], [13.517, 2.139, 16.577], [12.136, 0.005, 15.823], [16.782, -0.713, 15.543], [8.158, -2.67, 16.594], [4.873, -0.821, 16.284], [9.504, -0.758, 15.358], [14.587, -0.194, 16.657], [10.996, 2.262, 16.558], [15.942, 1.927, 16.488], [8.658, -1.201, 18.551], [7.304, -4.238, 18.408], [10.078, 1.014, 18.479], [14.92, 1.158, 18.645], [13.569, -1.446, 18.586], [16.455, 3.405, 18.537], [6.329, -1.875, 18.152], [17.37, 0.923, 18.465], [7.659, 1.337, 18.648], [12.477, 0.882, 18.434], [11.125, -1.373, 18.516], [14.046, 3.637, 18.55], [7.059, -0.176, 20.631], [5.619, -2.633, 20.631], [10.43, -2.633, 20.631], [13.31, 2.28, 20.631], [11.87, -0.176, 20.631], [16.681, -0.176, 20.631], [8.024, -2.633, 20.631], [4.654, -0.176, 20.631], [9.465, -0.176, 20.631], [14.276, -0.176, 20.631], [10.905, 2.28, 20.631], [15.716, 2.28, 20.631], [8.745, -1.405, 22.686], [7.304, -3.861, 22.686], [10.185, 1.052, 22.686], [14.996, 1.052, 22.686], [13.556, -1.405, 22.686], [16.436, 3.508, 22.686], [6.339, -1.405, 22.686], [17.401, 1.052, 22.686], [7.779, 1.052, 22.686], [12.59, 1.052, 22.686], [11.15, -1.405, 22.686], [14.03, 3.508, 22.686]]}, "structure_relaxed_by_DFT": {"cell_angstrom": [[1.931, -4.913, 0.0], [12.503, 4.913, 0.0], [0.0, 0.0, 28.186]], "elements": ["Ta", "Ta", "Ta", "Ta", "Ta", "Ta", "N", "N", "Ta", "Ta", "N", "N", "Ta", "Ta", "N", "N", "Ta", "Ta", "Ta", "Ta", "Ta", "Ta", "Ta", "Ta", "N", "N", "Ta", "Ta", "N", "N", "Ta", "Ta", "N", "N", "Ta", "Ta", "Ta", "Ta", "Ta", "Ta", "Ta", "Ta", "N", "N", "Ta", "Ta", "N", "N", "Ta", "Ta", "N", "N", "Ta", "Ta", "Zn", "Zn", "Zn", "Zn", "Zn", "Zn", "Cu", "Cu", "Cu", "Cu", "Cu", "Cu", "Zn", "Zn", "Zn", "Zn", "Zn", "Zn", "Cu", "Cu", "Cu", "Cu", "Cu", "Cu", "Zn", "Zn", "Zn", "Zn", "Zn", "Zn", "Cu", "Cu", "Cu", "Cu", "Cu", "Cu", "Zn", "Zn", "Zn", "Zn", "Zn", "Zn", "Cu", "Cu", "Cu", "Cu", "Cu", "Cu"], "positions_angstrom": [[12.319, 3.23, 14.502], [6.995, -1.618, 14.522], [9.654, 2.789, 14.103], [4.312, -2.175, 14.09], [7.382, 1.093, 13.886], [2.049, -3.86, 13.88], [9.396, 0.884, 13.286], [2.167, 0.862, 13.263], [11.502, 0.742, 13.083], [4.319, 0.709, 13.182], [13.015, 2.217, 12.821], [5.794, 2.224, 12.878], [9.133, -1.064, 12.519], [1.919, -1.067, 12.529], [11.273, -1.205, 12.217], [4.059, -1.208, 12.219], [11.506, 3.568, 11.897], [6.215, -1.357, 11.911], [9.165, 1.75, 11.354], [3.883, -3.177, 11.357], [13.501, 1.51, 10.901], [6.268, 1.512, 10.922], [11.114, -0.341, 10.239], [3.894, -0.348, 10.246], [11.331, 4.453, 9.996], [6.046, -0.46, 9.996], [8.183, -0.565, 9.728], [0.966, -0.565, 9.728], [9.654, 0.958, 9.438], [2.437, 0.958, 9.438], [11.115, 2.492, 9.107], [5.829, -2.422, 9.107], [13.24, 2.412, 8.883], [7.955, -2.501, 8.883], [8.162, 2.275, 8.646], [2.876, -2.638, 8.646], [13.099, 0.456, 8.083], [5.882, 0.456, 8.083], [9.98, 0.173, 7.452], [2.764, 0.173, 7.452], [13.033, 3.26, 6.89], [7.748, -1.654, 6.89], [9.882, -1.759, 6.614], [2.665, -1.759, 6.614], [10.087, 3.144, 6.505], [4.801, -1.769, 6.505], [13.572, -0.297, 6.042], [6.356, -0.297, 6.042], [7.845, 1.229, 5.957], [2.559, -3.684, 5.957], [9.898, 1.328, 5.5], [4.612, -3.585, 5.5], [11.942, 1.009, 5.64], [4.726, 1.009, 5.64], [7.377, -0.059, 16.582], [5.781, -3.407, 16.138], [10.512, -2.805, 16.423], [13.508, 2.155, 16.549], [12.078, 0.075, 15.787], [16.798, -0.66, 15.57], [8.148, -2.7, 16.523], [4.935, -0.709, 16.143], [9.541, -0.74, 15.29], [14.525, -0.184, 16.585], [10.946, 2.401, 16.526], [15.91, 1.926, 16.415], [8.736, -1.234, 18.467], [7.317, -4.199, 18.348], [10.12, 0.996, 18.381], [14.92, 1.193, 18.575], [13.656, -1.491, 18.553], [16.49, 3.436, 18.407], [6.365, -1.804, 18.123], [17.387, 0.985, 18.43], [7.694, 1.298, 18.578], [12.513, 0.811, 18.331], [11.211, -1.409, 18.385], [14.108, 3.715, 18.414], [7.065, -0.165, 20.538], [5.625, -2.622, 20.538], [10.436, -2.622, 20.538], [13.316, 2.291, 20.538], [11.876, -0.165, 20.538], [16.687, -0.165, 20.538], [8.03, -2.622, 20.538], [4.659, -0.165, 20.538], [9.47, -0.165, 20.538], [14.281, -0.165, 20.538], [10.91, 2.291, 20.538], [15.722, 2.291, 20.538], [8.75, -1.394, 22.593], [7.31, -3.85, 22.593], [10.19, 1.063, 22.593], [15.002, 1.063, 22.593], [13.561, -1.394, 22.593], [16.442, 3.52, 22.593], [6.345, -1.394, 22.593], [17.407, 1.063, 22.593], [7.785, 1.063, 22.593], [12.596, 1.063, 22.593], [11.156, -1.394, 22.593], [14.036, 3.52, 22.593]]}, "work_of_adhesion_is_capped": "The calculated work to part is larger than the metal's own work of cohesion, so the work of adhesion is the latter. The work to part is the interface's, and a margin of under about 0.1 J/m² doesn't settle which would break first.", "notes_on_the_results": {"warnings": ["The first layer has been pulled out of shape. For 1 of its 6 Cu, the nearest atom of the film's other layers is 3.31 Å away, against 2.50 Å as it was laid. Parting the film just behind that layer wasn't calculated."]}, "run_times": ["search of a film's placings with PET-MAD (102 atoms): 104 s on 16 vCPUs (AMD EPYC).", "r²SCAN+rVV10 relaxation of a slab, 5 runs (48 to 102 atoms): 35 to 639 s each on 16 vCPUs (AMD EPYC)."]}